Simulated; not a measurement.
{"property": "adsorption energy", "adsorbate": "ZnMe2", "adsorbate_name": "dimethylzinc", "adsorbate_formula": "C2H6Zn", "surface": "bare TiN(100)", "series": ["Adsorption of ZnMe2 on the metals, nitrides and oxides that meet in selective deposition, changing the surface"], "definition": "The energy of the slab with one adsorbate, less those of the relaxed clean slab and the free adsorbate, so that a negative one means binding. It has no zero-point, thermal or spin–orbit term.", "method": "Plane-wave PAW DFT, with a dipole correction and Gaussian smearing of 0.2 eV, extrapolated to none. r²SCAN+rVV10 relaxed the slabs at a cutoff of 570 eV with a shifted 2×2 mesh, and their energies are single points with a Γ-centred 3×3 mesh. rev-vdW-DF2 and vdW-DF2 each relaxed the lowest structure and its references again, with no search of its own (so a looser form may be lower in it) and with the slab scaled to its own lattice, at 510 eV (570 for vdW-DF2). The free adsorbate is in a box, at Γ with 0.01 eV of smearing, relaxed from a conformer that the learned potential OrbMol chose. The DFT code's cutoffs are the middle of a smooth edge, and its single points have its search for lower electronic states. The slab's runs have no spin.", "slab": "The slab was cut from the bulk crystal, with 4 atomic layers. The lowest 2 are held at the bulk's places. Its cell has 52 Ti and 52 N, and one adsorbate on one side, which is 0.86 per nm².", "search": "The learned potential PET-MAD with D3 and another learned potential proposed poses from 240 starts and 48 further moves. DFT took a few steps in 10 trials, and went on to relax 5. The search was for the whole molecule, and didn't look for its reactions, whose products may lie much lower. Starts were put in contact, so a barrier may lie between the gas and a structure here.", "known_errors": "Against 5 measured energies of small molecules on RuO₂, IrO₂ and TiN, r²SCAN+rVV10 failed our check. It missed them by 0.47 eV on average (41% of their mean), mostly binding too strongly. The other methods' errors in the energies were 31% in rev-vdW-DF2, 17% in vdW-DF2 and 36% in RPBE. None of those adsorbates had Zn. Against the RPA on its own structures, on Cu, Ru, Mo and TiN, r²SCAN+rVV10 bound molecules more strongly by 0.42 eV on average (44%, in 38 cases), and atoms and radicals by 0.45 eV (12%, in 17). rev-vdW-DF2 did so by 21% and 13%. In 70 random cases, two searches that were at least as thorough as this one differed by over 0.05 eV in five (by up to 1.2 eV, or about 50%), and in a sixth only one of them found a minimum with the molecule whole. So a lower structure is missed in a few per cent or more. In 25 cases, 1.3 to 2 times the area moved the energy by 0.02 eV on average (1%), and 0.19 at most. On ten metallic faces two more held layers moved CO's and O's energies by 0.06 eV on average (2%), and by 0.13 at most. ", "adsorption_energy_eV": {"r²SCAN+rVV10": -1.08, "rev-vdW-DF2": -0.74, "vdW-DF2": -0.44}, "agreement": "The 3 functionals agree on the sign. They span 0.64 eV, or 59% of r²SCAN+rVV10's value.", "log10_of_the_desorption_rate_per_s": {"about": "Only an estimate, which takes the binding energy for the barrier. Its prefactor of 1e16 per second is assumed, and could be off by two or three powers of ten. Each 0.1 eV of error in the energy is about another, and r²SCAN+rVV10 mostly binds too strongly, so the true rate is probably higher, and may lie outside the range. A reaction may come first.", "150 °C": {"r²SCAN+rVV10": 3, "range_over_the_functionals": [3, 11]}, "300 °C": {"r²SCAN+rVV10": 7, "range_over_the_functionals": [7, 12]}}, "in_r²SCAN+rVV10": {"geometry": {"about": "A bond here is a distance within 0.4 Å of the sum of two covalent radii, or 0.3 Å with H.", "binding": "Its Zn is bonded to 1 N of the surface.", "bonds_to_the_surface": {"adsorbate Zn (which had bonds to 2 C) to surface N (which had bonds to 5 Ti)": {"ang": [2.07], "bond_index_ICOBI": [0.13]}}, "height_of_its_lowest_Zn_over_the_outermost_N_and_Ti_ang": 2.12, "its_most_changed_bonds_free_and_adsorbed_ang": {"Zn–C": [[1.914, 1.983], [1.914, 1.983]]}, "angles_free_and_adsorbed_deg": {"at its bonded Zn": [[180.0], [139.9]]}, "largest_move_in_the_slab_but_for_H_ang": {"Ti": 0.07}, "shortest_distance_to_its_periodic_images_ang": 5.45}, "parts_of_the_energy_eV": {"straining_the_slab": 0.13, "straining_the_adsorbate": 0.5, "between_its_periodic_images_without_the_slab": 0.0, "joining_the_two_in_those_shapes": -1.71}, "rVV10's_term_within_the_whole_eV": -0.4, "bader_charges_e": {"net_on_the_adsorbate's_atoms": -0.16, "at_its_closest_bonds_before_and_after": {"adsorbate Zn (which had bonds to 2 C)": [0.8, 0.8], "surface N (which had bonds to 5 Ti)": [-1.78, -1.81]}}, "dipole_of_the_free_adsorbate_debye": 0.0, "work_function_clean_and_covered_eV": [2.78, 3.06], "other_relaxed_structures": [{"binding": "Its Zn is bonded to 1 N and 2 Ti of the surface, in a hollow with no atom of the next layer beneath it.", "closest_bonds": ["adsorbate Zn (which had bonds to 2 C) to surface Ti (which had 5 N among its neighbours), 2.74 Å", "adsorbate Zn (which had bonds to 2 C) to surface Ti (which had 5 N among its neighbours), 2.74 Å"], "energy_from_the_same_zero_eV": -1.03}], "structure": {"about": "In Å, from the slab's nearest atom, with z along the outward normal.", "cell_ang": [[10.77, 0.0, 0.0], [0.0, 10.77, 0.0], [0.0, 0.0, 27.0]], "adsorbate": ["Zn 0.00 0.01 2.07", "C -0.36 1.84 2.75", "H -1.24 1.76 3.39", "H -0.55 2.72 2.12", "H 0.49 2.12 3.37", "C 0.35 -1.82 2.75", "H 0.55 -2.71 2.13", "H 1.22 -1.75 3.42", "H -0.51 -2.10 3.37"], "nearest_atoms_of_the_slab": ["N 0.00 0.00 0.00", "Ti -0.41 2.09 -0.06", "Ti 0.41 -2.09 -0.06", "N -0.83 4.15 0.03", "N 0.83 -4.15 0.03", "N -2.50 1.65 0.02", "N 2.50 -1.65 0.02", "N 1.67 2.49 0.02", "N -1.67 -2.49 0.02", "Ti 2.13 0.42 -0.13", "Ti -2.13 -0.42 -0.13", "Ti -2.90 3.72 -0.12", "Ti 1.25 4.56 -0.12", "Ti 2.90 -3.72 -0.12", "Ti -1.25 -4.56 -0.12"]}}, "as_the_other_functionals_relaxed_it": {"rev-vdW-DF2": {"lattice_longer_by_percent": 0.1, "bond_from_its_Zn_to_N_ang": 2.13}, "vdW-DF2": {"lattice_longer_by_percent": 2.5, "binding": "No atom of it is within bonding distance of the surface, and it has no ordinary hydrogen bond.", "distance_from_its_H_to_Ti_ang": 2.68}}, "orbital_levels_from_the_vacuum_eV": {"about": "An empty level within 1.2 eV of the vacuum is left out.", "r²SCAN+rVV10": {"free_adsorbate": {"highest_filled": -6.28}}}, "runs_below": "They are those on the slab with its adsorbate, and any that ran out of memory. The references' had like inputs, and are left out with their warnings. The first steps were stopped after six on purpose, which the DFT code can call a failure.", "run_times": ["relaxations with a learned potential, and not DFT (113 atoms): 25 s on one shared H100.", "search for poses with the learned potential PET-MAD-S 1.6.0 and D3 (113 atoms): 726 s on 16 vCPUs (Intel Xeon).", "r²SCAN+rVV10 first steps from several poses in the DFT code, 3 runs (113 atoms): 452 to 1,266 s each on 8 vCPUs (AMD EPYC).", "r²SCAN+rVV10 relaxation, 3 runs (113 atoms): 251 to 546 s each on 8 vCPUs (AMD EPYC).", "r²SCAN+rVV10 single point, 2 runs (113 atoms): 303 to 455 s each on 16 vCPUs (AMD EPYC).", "run in the DFT code that needed more memory: 362 s on 8 vCPUs (AMD EPYC).", "rev-vdW-DF2 relaxation (113 atoms): 162 s on 8 vCPUs (AMD EPYC).", "rev-vdW-DF2 single point (113 atoms): 121 s on 16 vCPUs (AMD EPYC).", "vdW-DF2 relaxation (113 atoms): 782 s on 8 vCPUs (AMD EPYC).", "vdW-DF2 single point (113 atoms): 83 s on 16 vCPUs (AMD EPYC)."]}